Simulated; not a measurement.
{"formula": "LaHfZrIr2", "space_group": "I-4m2", "property": "Mössbauer parameters", "of": {"nucleus": "193Ir"}, "method": {"name": "r²SCAN", "program": "dft", "known_error": "These runs use's own PAW data, which differ from the ground state's."}, "notes": ["Spin–orbit coupling is left out, which can move the gradients at and beside Hf and Ir. In our tests it moved some heavy elements' by next to nothing, and Bi's in Bi₂Se₃ by over half."], "structure": {"cell": {"a": 4.536, "c": 10.994}, "sites": [["La", "2a", 0, 0, 0], ["Hf", "2c", 0, 0.5, 0.25], ["Zr", "2d", 0, 0.5, 0.75], ["Ir", "4e", 0, 0, 0.3805]], "relaxed_in": "r²SCAN", "starting_structure": "a calculated one from the Alexandria database"}, "values": {"sites": {"Ir": {"isomer_shift_mm_per_s": 2.58, "quadrupole_splitting_mm_per_s": -3.14, "Vzz_1e21_V_per_m2": -20.3, "asymmetry": 0.12, "Vzz_axis": "along c (towards a neighbouring Ir)"}}}, "ground_state": {"method": "r²SCAN", "program": "dft", "energy_above_hull_meV_per_atom": 1, "magnetic_order": "none"}, "notes_on_the_results": {"notes": ["The parameters are for atoms at rest. Velocities are for the γ ray of 73 keV. The splitting has the sign of eQVzz, for the ground level's tabulated quadrupole moment Q of +751 mb (Stone, IAEA, INDC(NDS)-0833, 2021).", "By Löwdin's projections in the DFT code, Ir's d orbitals hold 8.00 electrons, and dxy + dx²−y² − (dxz + dyz)/2 − dz² is +0.02, with z along the axis of Vzz. These counts move charge from anions to cations, so they compare only between sites with like neighbours, and to about 0.03 electron. A positive imbalance makes Vzz more positive, but uneven p orbitals, which aren't counted, often outweigh it.", "The isomer shift is against Ir metal, from the density at the nucleus by a straight line that is fitted to the measured shifts of 7 sites. So few sites make the known error itself unsure, and five of them are complex ions, which we calculated in salts of our own choice."]}, "run_times": {"this_property": ["r²SCAN single point with electric field gradients (5 atoms, 3,888 k-points): 1.8 min on 4 vCPUs (Intel Xeon).", "r²SCAN single point with electric field gradients on a coarser k-mesh as a check (5 atoms, 1,600 k-points): 32 s on 4 vCPUs (Intel Xeon).", "r²SCAN single point (5 atoms, 864 k-points): 31 s on 4 vCPUs (AMD EPYC).", "Together these used 11 vCPU-minutes."]}}